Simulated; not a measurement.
{"formula": "Sr2TmSbO6", "space_group": "P2_1/c", "property": "lattice thermal conductivity", "of": {"temperature_K": 300}, "method": {"name": "the phonons' Boltzmann equation with three-phonon, four-phonon and isotope scattering, and wave-like tunnelling between branches, on forces from r²SCAN", "program": "Our DFT code, phono3py 4.13 and FourPhonon 1.3, with our own scripts for the force constants", "known_error": "In our test of r²SCAN near 300 K on 44 crystals that are bonded in three dimensions, it lay typically 13% above single crystals' measured values and 50% above polycrystals', and one in ten was off by a factor of 2."}, "notes": ["The crystal is taken as perfectly ordered, and any mixing of its elements on one kind of site, as in a solid solution, would usually lower the conductivity, and greatly if their masses differ widely.", "The conductivity is a mean over directions, for the perfect lattice as it is at 0 K, whether or not that survives to this temperature.", "The force constants were fitted to the forces in 70 randomly displaced supercells, with Born charges found by perturbation theory in our DFT code with r²SCAN.", "The strongest bonds set the cubic forces' share, which says little of a loosely held atom.", "The carriers' medians are weighted by the heat that each mode carries, and that of the free path needn't be the product of the other two. These medians follow whichever modes still carry the heat, so more scattering can raise them.", "Branches are counted from the lowest at each wavevector.", "The phonons' mesh has 405 wavevectors, and a listed mode's share of the heat is that of all its equivalent wavevectors together. The modes nearest Γ also stand for the longer waves that the mesh misses, so their shares, and those of the lowest frequencies, depend on the mesh.", "Tunnelling between branches is in the conductivity, and is left out of the shares of the heat and of the medians.", "The 4f levels of Tm, which scatter phonons and hold heat in a real crystal, are left out.", "Wavevectors q are in the reciprocal axes of the conventional cell.", "Our tests of these vibrations against measurement had no crystal with a partly filled 4f shell in the core.", "The values leave out spin–orbit coupling.", "The remaining notes are on the crystal's structure and ground state.", "Tm is calculated as trivalent, with its 4f electrons held in the core, so their moment and levels are left out. Its PAW file is pslibrary's, regenerated with an added f projector that was set by agreement with VASP.", "Tm's empty 4f level may really lie below the conduction band, and narrow the gap.", "The gap in r²SCAN is usually too narrow, unless a real 4f level lies inside it.", "The ground state's values with spin–orbit coupling are our DFT code's without it, plus the changes that VASP finds in r²SCAN, since our DFT code can't add it with our PAW files that hold 4f electrons in the core."], "caution": "The crystal's structure or ground state is in some doubt; see the notes after the results.", "values": {"conductivity_W_per_m_K": 3.7, "conductivity_by_axis_W_per_m_K": {"a": 3.6, "b": 3.6, "c": 3.6}, "principal_conductivities_W_per_m_K": [3.5, 3.6, 3.8], "isotopically_pure_conductivity_W_per_m_K": 3.7, "conductivity_in_100_nm_grains_W_per_m_K": 2.6, "frequency_below_which_heat_is_carried_in_100_nm_grains_cm-1": {"50%": 73, "90%": 214}, "percent_of_heat_by_the_lowest_three_branches_in_100_nm_grains": 56, "lattice_thermal_diffusivity_mm2_per_s": 1.5, "isochoric_heat_capacity_MJ_per_m3_K": 2.43, "heat_carriers": {"median_free_path_nm": 31, "median_speed_km_per_s": 2.9, "median_lifetime_ps": 10, "percent_of_heat_capacity_that_carries_half_the_heat": 0.5}, "frequency_below_which_heat_is_carried_cm-1": {"50%": 59, "90%": 170}, "percent_of_heat_by_frequency_cm-1": {"0 to 50": 41, "50 to 100": 32, "100 to 150": 13, "150 to 200": 6, "200 to 250": 2, "250 to 300": 1, "over 300": 5}, "percent_of_heat_by_branch": {"1": 24, "2": 21, "3": 24, "4": 1, "5": 2, "6": 0, "7 to 60": 27}, "modes_that_carry_the_most_heat": [{"branch": 3, "at": "q = (0, 1/9, 0)", "equivalent_wavevectors": 2, "frequency_cm-1": 38, "speed_km_per_s": 5.8, "lifetime_ps": 28, "percent_of_heat": 3.5}, {"branch": 3, "at": "q = (1/9, 0, 0)", "equivalent_wavevectors": 2, "frequency_cm-1": 47, "speed_km_per_s": 5.8, "lifetime_ps": 23, "percent_of_heat": 3.3}, {"branch": 3, "at": "q = (1/9, 0, −1/5)", "equivalent_wavevectors": 2, "frequency_cm-1": 45, "speed_km_per_s": 5.9, "lifetime_ps": 23, "percent_of_heat": 3.3}, {"branch": 3, "at": "q = (0, 1/9, 1/5)", "equivalent_wavevectors": 4, "frequency_cm-1": 63, "speed_km_per_s": 5.8, "lifetime_ps": 13, "percent_of_heat": 3.2}, {"branch": 3, "at": "q = (1/9, 1/9, −1/5)", "equivalent_wavevectors": 4, "frequency_cm-1": 59, "speed_km_per_s": 5.8, "lifetime_ps": 13, "percent_of_heat": 2.9}, {"branch": 3, "at": "q = (0, 0, 1/5)", "equivalent_wavevectors": 2, "frequency_cm-1": 52, "speed_km_per_s": 6.1, "lifetime_ps": 16, "percent_of_heat": 2.6}, {"branch": 1, "at": "q = (0, 1/9, 0)", "equivalent_wavevectors": 2, "frequency_cm-1": 22, "speed_km_per_s": 3.4, "lifetime_ps": 56, "percent_of_heat": 2.4}, {"branch": 3, "at": "q = (1/9, 1/9, 0)", "equivalent_wavevectors": 4, "frequency_cm-1": 62, "speed_km_per_s": 5.8, "lifetime_ps": 10, "percent_of_heat": 2.4}], "heat_capacity_weighted_anharmonic_linewidth_percent_of_frequency": 2.5, "cubic_forces_at_classical_thermal_displacements_percent_of_harmonic": 14, "four_phonon_percent_of_heat_carrying_phonons_scattering": 9, "tunnelling_percent_of_conductivity": 11}, "structure": {"cell": {"a": 5.784, "b": 5.813, "c": 10.011, "beta": 125.12}, "sites": [["Sr", "4e", 0.2569, 0.0285, 0.7505], ["Tm", "2a", 0, 0, 0], ["Sb", "2d", 0.5, 0, 0.5], ["O", "4e", 0.1926, 0.016, 0.2626], ["O", "4e", 0.2664, 0.7059, 0.0363], ["O", "4e", 0.3343, 0.2286, 0.0377]], "relaxed_in": "r²SCAN", "starting_structure": "a calculated one from the Open Quantum Materials Database"}, "ground_state": {"method": "r²SCAN", "program": "our DFT code", "energy_above_hull_meV_per_atom": 0, "magnetic_order_without_4f_moments": "none"}, "notes_on_the_results": {"notes": ["The direction of the lowest principal value lies 18° from a.", "The conductivity would be 10% higher without four-phonon scattering, and unchanged in the relaxation-time approximation.", "Our own correction for the longest sound waves, which phono3py's mesh samples poorly, gives 16% of the conductivity.", "The grains' walls are taken to scatter every phonon. The conductivity in grains includes 0.39 W/(m K) of tunnelling, which was calculated again with the walls' scattering added to the modes' widths.", "Tunnelling isn't calculated again for the mean values without four-phonon scattering and with one isotope of each element, but is held at 0.39 W/(m K).", "By the fitted force constants, the lowest optical mode at Γ is 90 cm⁻¹, with 46% of its kinetic energy on Sr, 32% on Tm, 11% on O and 10% on Sb; and the lowest mode of the waves that double the cell, at q = (0, 0, 1/2), is 62 cm⁻¹, with 38% of its kinetic energy on Sr, 31% on Tm, 16% on Sb and 14% on O. A mode can be low because its atoms are heavy, so these shares needn't show which atom is held most loosely.", "A separate calculation of its harmonic spectrum, by frozen waves, found no imaginary mode at its own wavevectors.", "The remaining notes are on the crystal's structure and ground state.", "Learned potentials relaxed some other structures of this formula and put them higher, and DFT didn't calculate them, so one may still be lower."]}, "run_times": {"this_property": ["Drawing of randomly displaced supercells: 2 s on 4 vCPUs (AMD EPYC).", "Our DFT code, r²SCAN single point, 74 runs: from 7 s (80 atoms, 4 k-points) to 36 s (100 atoms, 9 k-points) on 16 vCPUs (AMD EPYC), summing to 19 min.", "Our DFT code, r²SCAN DFPT permittivity and Born charges with their ground state (20 atoms, 36 k-points, 144-point k-mesh for the field's response in a reduced basis): 2.7 min on 16 vCPUs (AMD EPYC).", "phono3py and FourPhonon, phonon Boltzmann transport with three-phonon scattering and randomly sampled four-phonon processes, after a fit of force constants to given forces (20 atoms, 405 three-phonon q-points): 5.6 min on 16 vCPUs (AMD EPYC).", "Together these used 7.3 vCPU-hours."]}}